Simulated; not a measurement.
{"formula": "HfZnAl", "space_group": "P6_3/mmc", "property": "orbital make-up of the electronic states", "method": {"name": "r²SCAN, with Löwdin's projections of the states", "program": "our DFT code", "known_error": "In our tests on 61 crystals, our DFT code and VASP agreed within 0.05 eV on a centre and 1 point on a share nine times in ten, but another choice of orbitals often changes a share by 10 to 60% of itself, and typically moves a centre by 0.1 eV, or by 0.3 for an early metal's d and 0.7 for a metal's p."}, "notes": ["Our DFT code projects the states on free atoms' orbitals, made orthogonal by Löwdin's method, and our own script averages over energy, so counts and shares are approximate.", "A shell's centre is the mean energy of the middle 80% of its filled states, over all its element's atoms, and its marks are the means around their 10% and 90% points. Its count includes its share of the bonds, so a formally empty shell has one too.", "In our tests against measurement (in arXiv:1505.05245 and arXiv:2007.11150), r²SCAN put the d states of Zn and Cd 1.6 to 3.2 eV too high.", "Energies are from the Fermi level, and states are counted down to −17 eV. A shell may have gaps between its marks, so its centre is a mean and needn't be a level. Weight in a distant band can pull a mark far out, and the centre too.", "Densities of states are of both spins, and are converged to about 5%, except beside narrow peaks and in dips. Those at the Fermi level are averaged over about 0.1 eV, so beside a steep edge they take in its tail.", "The rest of the states lies in shells that aren't named, such as most elements' outer s, or in no orbital, as between the atoms. Most metals' empty p shells aren't projected on, so their neighbours' counts and shares take in part of that weight.", "These states are calculated without spin–orbit coupling, which would split Hf 5d."], "caution": "The crystal's structure or ground state is in some doubt; see the notes after the results.", "values": {"filled_shells": {"Hf 5d": {"electrons_per_atom": 3.4, "centre_eV": -2.25, "lower_mark_eV": -6.1, "upper_mark_eV": -0.4}, "Zn 3d": {"electrons_per_atom": 9.9, "centre_eV": -7.69, "lower_mark_eV": -8.0, "upper_mark_eV": -7.4}, "Al 3p": {"electrons_per_atom": 2.8, "centre_eV": -3.14, "lower_mark_eV": -7.2, "upper_mark_eV": -1.0}}, "states_at_the_fermi_level_per_eV_per_atom": 0.32, "mean_states_per_eV_per_atom_in_ranges_from_the_fermi_level": {"−1.5 to 0 eV": 0.51, "−0.3 to 0 eV": 0.35, "0 to 0.3 eV": 0.28, "0 to 1.5 eV": 0.36}, "shares_at_the_fermi_level_percent": {"Hf 5d": 72, "Al 3p": 15, "Zn 3d": 2, "the rest": 11}, "states_at_the_fermi_level_per_eV_per_atom_of_its_element": {"Hf 5d": 0.69, "Zn 3d": 0.017, "Al 3p": 0.15}}, "structure": {"cell": {"a": 4.319, "c": 6.273}, "sites": [["Hf", "2a", 0, 0, 0], ["Zn", "2c", "1/3", "2/3", 0.25], ["Al", "2d", "1/3", "2/3", 0.75]], "relaxed_in": "r²SCAN", "starting_structure": "a calculated one from the Alexandria database"}, "ground_state": {"method": "r²SCAN", "program": "our DFT code", "energy_above_hull_meV_per_atom": 23, "magnetic_order": "none"}, "notes_on_the_results": {"notes": ["Within 1.5 eV of the Fermi level the density of states, per eV and atom and averaged over about 0.1 eV, is highest (0.85) at the upper end of that range. Within 1.5 eV of the Fermi level it is lowest (0.23) at +0.40 eV.", "The remaining notes are on the crystal's structure and ground state.", "The crystal lies 23 meV per atom above another structure of this formula, one from the Materials Project in space group Imma."]}, "run_times": {"this_property": ["Our DFT code, r²SCAN single point with density of states (6 atoms, 600 k-points, 3,564-point k-mesh for the density of states): 22 s on 4 vCPUs (AMD EPYC)."]}}